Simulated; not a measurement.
{"material": "amorphous SiO₂/largely crystalline HfO₂ with an oxide layer of 75% Gd and 25% Dy", "family": "dipole layers between amorphous silica and largely crystalline hafnia", "design": {"dopant": "Dy", "codopant": "Gd", "share": 75}, "added_cations_1e14_per_cm2": {"Dy": 1.81, "Gd": 5.44}, "method": "Learned potentials made this structure. NEP89 quenched the two films, and PET-MAD relaxed them, and then, with every mass set to 25 u, melted the middle of the stack at 5000 K, held it at 3200 K for 4.5 ps, cooled it to 1400 K in 9 ps and then to 100 K, and relaxed it. r²SCAN in VASP at 420 eV (PAW, Γ point, dipole correction) then relaxed it for up to 12 steps, towards 0.12 eV/Å. Atoms tagged 0 stayed where the potentials put them, and those tagged 2 moved as one body. A threshold shift is the vacuum step of a blank, which is the same stack with a layer of HfO₂, less this stack's. The learned potential is poor for open 4f shells, so it melted Y in place of Dy, and only the DFT relaxation tells the two apart. There Dy is trivalent, with its 4f electrons held in the core, so their levels are left out of the gap. The learned potential is poor for open 4f shells, so it melted Y in place of Gd, and only the DFT relaxation tells the two apart. There Gd is trivalent, with its 4f electrons held in the core, so their levels are left out of the gap. Our DFT code has no PAW file of Eu, Gd or Yb with 4f in the core, so VASP calculated these cells. The undoped ones are our DFT code's.", "check_against_measurements": "This method missed its check: for six elements, differences between mean shifts were 0.32 V off, where 0.25 was allowed and predicting no change gives 0.44. That supports a large change's direction, and not its size. The other quantities are unchecked. Measured with Dy alone, in other stacks: about −0.25 V from a 1 nm cap, of which an unknown share reached the interface (Van Elshocht et al., Journal of Vacuum Science and Technology B 27, 209, 2009). Measured with Gd alone, in other stacks: about −0.35 V from a cap of unknown dose, though +0.11 V without the gate's silicon overlayer (Caraveo-Frescas et al., Applied Physics Letters, 2012).", "limits": "There is no silicon channel, gate metal or fixed charge, and the layer was put at the interface by hand. The potentials have no explicit long-range electrostatics. PET-MAD's energies favour large dipoles more than r²SCAN's do, so it probably exaggerates differences between layers. The slab's free faces can set its gap. The melt's height is fixed by an assumed volume for each oxide, which the added thickness mostly repeats.", "note": "This is one small glass. Its step scatters from glass to glass by 0.6 to 1.2 V, depending on the layer, so only the mean of many is a prediction. A state's shares are of its weight inside VASP's PAW spheres, and another division would give other shares.", "caution": "Some of these results are doubtful; see the notes after them.", "zero_of_the_shifts": "The blank only adds HfO₂ to HfO₂, which should shift nothing, yet its vacuum step lies 0.26 ± 0.05 V from that of the stack with no layer, for an unknown cause. So the zero of these shifts is unsure by about that much, and those from the blank were mostly more negative than the measured ones.", "threshold_shift_of_all_cells_V": {"mean": -0.475, "standard_error": 0.069, "cells": 128, "mean_from_the_stack_with_no_layer": -0.21}, "r2SCAN": {"vacuum_step_hafnia_less_silica_eV": -1.374, "slab_gap_eV": 4.37, "highest_filled_state_shares": {"Si": 0.0, "O": 0.88, "Hf": 0.03, "Gd": 0.07, "Dy": 0.01}, "lowest_empty_state_shares": {"Si": 0.03, "O": 0.21, "Hf": 0.12, "Gd": 0.59, "Dy": 0.04}, "threshold_shift_V": -0.931, "largest_force_left_eV_per_angstrom": 0.084, "dopants": {"Dy": {"effective_coordination_number": 4.11, "oxygen_bond_angstrom": 2.184, "share_of_its_oxygens_on_Si": 0.88, "share_of_its_oxygens_on_Hf": 0.0}, "Gd": {"effective_coordination_number": 5.07, "oxygen_bond_angstrom": 2.28, "share_of_its_oxygens_on_Si": 0.68, "share_of_its_oxygens_on_Hf": 0.36}}, "Si_O_Si_bridges": 39, "oxygens_on_one_Si": 18, "O_O_bonds": 0}, "structure_from_the_learned_potentials": {"cell_angstrom": [10.5, 10.5, 29.0], "elements": "Si O Si Si Si O O Si O O Si O O O O O Si O Si O O O O Si O Si Si O O O O Si O O O Si Si Si O O O Si Si Si Si O Si O O O O O O Si O O Si O O O O O O O O O Si O O Si O O Hf Hf O O O O Hf O Hf O O O O O O O Hf O O O O Hf Hf O O O Hf Hf O O Hf Hf O O O Hf O O O O O O O Hf Hf O Hf O O O O O O O O Hf O Hf O Hf Hf O O Hf O Hf O Hf O Hf Hf O Gd Gd O O O Dy Gd O O Gd O O Gd O Gd O O O O Dy", "tags": "00010100000110000111010101100011010000111011011010101100001101001110101121222121112211121121222212212221221122112221221111221112121121122122111111111111111111111111", "positions_angstrom": [[4.517, 4.554, 6.117], [3.075, 4.313, 6.81], [4.161, 9.939, 6.134], [5.374, 9.294, 15.548], [8.043, 7.101, 6.2], [4.122, 0.974, 10.189], [4.951, 3.144, 5.46], [3.866, 0.668, 8.615], [1.1, 3.578, 8.477], [8.564, 9.489, 8.566], [5.426, 1.963, 6.477], [9.508, 8.858, 10.961], [8.328, 2.586, 12.628], [9.339, 2.092, 8.205], [1.422, 2.11, 6.37], [8.844, 5.83, 5.603], [1.598, 0.598, 6.95], [4.34, 8.118, 11.162], [3.719, 1.892, 11.483], [8.326, 0.643, 10.68], [9.036, 8.365, 6.262], [5.936, 6.525, 12.164], [6.899, 2.22, 7.043], [9.332, 5.408, 15.501], [2.257, 0.732, 8.429], [5.782, 7.486, 10.817], [8.276, 9.55, 10.172], [7.51, 6.721, 7.697], [4.508, 1.939, 7.831], [8.569, 0.456, 6.308], [9.132, 9.281, 13.603], [10.117, 8.744, 12.457], [5.689, 4.797, 7.224], [9.046, 5.016, 18.233], [2.621, 10.382, 5.915], [6.006, 6.187, 7.996], [9.541, 4.578, 6.319], [8.461, 1.982, 6.824], [1.077, 9.495, 12.519], [3.103, 5.201, 13.053], [6.925, 8.663, 10.498], [9.264, 9.726, 7.098], [2.066, 4.18, 12.299], [1.302, 7.216, 16.378], [1.624, 3.633, 6.924], [9.595, 3.126, 10.381], [9.138, 1.889, 11.393], [5.227, 0.574, 5.662], [5.815, 6.316, 9.605], [0.638, 4.596, 6.059], [0.804, 4.995, 11.662], [5.017, 7.252, 7.275], [5.053, 2.446, 12.236], [1.253, 0.568, 12.877], [9.304, 4.631, 7.952], [4.519, 5.859, 5.126], [5.155, 7.275, 5.649], [0.322, 10.137, 7.143], [5.202, 7.788, 14.854], [2.774, 0.953, 12.457], [6.736, 7.377, 5.265], [0.042, 1.376, 12.098], [4.384, 8.617, 5.227], [4.37, 9.854, 7.774], [0.031, 7.208, 12.726], [8.615, 5.474, 11.873], [10.058, 5.687, 12.463], [8.979, 3.137, 5.802], [0.918, 0.799, 14.46], [10.008, 3.449, 8.837], [1.449, 3.332, 13.542], [10.052, 5.062, 14.025], [3.816, 2.885, 22.354], [2.092, 6.269, 19.693], [9.06, 1.474, 21.869], [3.818, 1.512, 23.828], [2.069, 4.003, 22.052], [3.804, 0.047, 20.026], [0.318, 2.888, 22.349], [7.316, 2.588, 20.268], [5.551, 1.274, 19.78], [8.985, 2.496, 18.253], [5.565, 1.474, 21.868], [3.814, 6.772, 23.799], [2.02, 10.139, 18.171], [7.366, 5.299, 20.129], [9.071, 10.239, 18.024], [2.071, 9.259, 22.04], [5.651, 6.452, 19.713], [8.976, 7.79, 18.194], [7.317, 4.333, 23.873], [0.322, 5.319, 19.912], [3.813, 4.33, 23.874], [0.32, 8.143, 22.32], [5.565, 5.481, 23.438], [9.065, 4.0, 22.057], [6.84, 9.157, 16.376], [3.823, 9.569, 23.858], [9.07, 0.218, 23.446], [0.222, 9.081, 18.521], [5.565, 4.0, 22.062], [0.319, 4.333, 23.867], [7.32, 8.139, 22.324], [3.973, 3.842, 18.281], [0.316, 6.772, 23.792], [5.562, 6.728, 21.846], [3.863, 2.611, 20.226], [9.088, 6.439, 19.734], [5.574, 9.257, 22.043], [2.069, 6.732, 21.842], [0.305, 0.071, 19.939], [7.282, 7.868, 20.168], [7.314, 1.515, 23.83], [0.321, 9.57, 23.858], [0.319, 1.514, 23.819], [9.089, 1.16, 19.725], [3.821, 8.14, 22.322], [7.314, 6.773, 23.801], [7.422, 3.83, 18.674], [1.864, 7.437, 17.951], [5.556, 10.331, 18.348], [5.705, 2.627, 18.227], [9.061, 6.729, 21.843], [7.323, 9.57, 23.863], [2.051, 4.74, 18.18], [3.947, 5.293, 19.745], [0.334, 7.85, 20.134], [2.068, 5.481, 23.431], [2.369, 6.838, 15.263], [7.314, 2.886, 22.355], [0.452, 2.613, 19.981], [7.253, 9.146, 18.523], [9.066, 5.48, 23.433], [0.43, 8.609, 16.316], [8.696, 3.972, 15.801], [5.572, 0.218, 23.447], [2.073, 1.476, 21.867], [0.207, 3.808, 18.278], [9.069, 9.258, 22.041], [2.072, 0.218, 23.444], [3.696, 7.812, 20.09], [2.144, 1.196, 19.748], [3.908, 9.164, 18.502], [6.04, 5.2, 18.025], [8.825, 8.714, 15.596], [10.036, 2.691, 14.426], [0.21, 5.921, 16.334], [5.557, 0.036, 14.554], [6.16, 4.327, 14.306], [6.78, 4.469, 12.278], [5.373, 2.182, 14.381], [3.972, 9.567, 16.409], [2.788, 3.222, 11.191], [5.949, 5.852, 15.873], [5.526, 7.793, 18.209], [8.236, 6.594, 15.468], [2.322, 0.959, 16.211], [7.373, 0.094, 19.97], [2.335, 4.436, 15.344], [3.517, 2.394, 15.269], [0.753, 3.02, 16.343], [4.146, 4.724, 16.46], [2.69, 2.171, 18.052], [3.903, 7.239, 13.08]]}, "structure_after_r2SCAN": {"cell_angstrom": [10.5, 10.5, 29.0], "elements": "Si O Si Si Si O O Si O O Si O O O O O Si O Si O O O O Si O Si Si O O O O Si O O O Si Si Si O O O Si Si Si Si O Si O O O O O O Si O O Si O O O O O O O O O Si O O Si O O Hf Hf O O O O Hf O Hf O O O O O O O Hf O O O O Hf Hf O O O Hf Hf O O Hf Hf O O O Hf O O O O O O O Hf Hf O Hf O O O O O O O O Hf O Hf O Hf Hf O O Hf O Hf O Hf O Hf Hf O Gd Gd O O O Dy Gd O O Gd O O Gd O Gd O O O O Dy", "tags": "00010100000110000111010101100011010000111011011010101100001101001110101121222121112211121121222212212221221122112221221111221112121121122122111111111111111111111111", "positions_angstrom": [[4.517, 4.554, 6.117], [3.075, 4.313, 6.81], [4.161, 9.939, 6.134], [6.211, 9.195, 15.281], [8.043, 7.101, 6.2], [4.3, 0.817, 10.141], [4.951, 3.144, 5.46], [3.866, 0.668, 8.615], [1.1, 3.578, 8.477], [8.564, 9.489, 8.566], [5.426, 1.963, 6.477], [9.859, 8.692, 10.708], [8.611, 2.426, 12.692], [9.339, 2.092, 8.205], [1.422, 2.11, 6.37], [8.844, 5.83, 5.603], [1.598, 0.598, 6.95], [4.656, 8.076, 11.254], [4.067, 1.815, 11.4], [8.632, 0.505, 10.753], [9.036, 8.365, 6.262], [6.361, 6.429, 12.076], [6.899, 2.22, 7.043], [9.991, 5.432, 15.34], [2.257, 0.732, 8.429], [6.058, 7.439, 10.811], [8.524, 9.453, 10.175], [7.51, 6.721, 7.697], [4.508, 1.939, 7.831], [8.569, 0.456, 6.308], [9.572, 9.315, 13.282], [10.538, 8.678, 12.174], [5.689, 4.797, 7.224], [10.014, 4.87, 17.985], [2.621, 10.382, 5.915], [6.006, 6.187, 7.996], [9.541, 4.578, 6.319], [8.461, 1.982, 6.824], [1.456, 9.492, 12.177], [3.588, 5.065, 12.86], [7.204, 8.581, 10.551], [9.264, 9.726, 7.098], [2.489, 4.108, 12.132], [2.086, 7.112, 16.113], [1.624, 3.633, 6.924], [9.626, 3.085, 10.392], [9.399, 1.782, 11.421], [5.227, 0.574, 5.662], [5.908, 6.282, 9.602], [0.638, 4.596, 6.059], [1.244, 4.943, 11.49], [5.017, 7.252, 7.275], [5.469, 2.348, 12.006], [1.604, 0.506, 12.722], [9.304, 4.631, 7.952], [4.519, 5.859, 5.126], [5.155, 7.275, 5.649], [0.322, 10.137, 7.143], [5.983, 7.679, 14.665], [3.136, 0.932, 12.427], [6.736, 7.377, 5.265], [0.397, 1.4, 12.01], [4.384, 8.617, 5.227], [4.37, 9.854, 7.774], [0.476, 7.176, 12.602], [9.09, 5.491, 11.636], [10.513, 5.652, 12.292], [8.979, 3.137, 5.802], [1.3, 0.633, 14.33], [10.008, 3.449, 8.837], [1.9, 3.256, 13.388], [10.47, 4.958, 13.813], [4.734, 2.696, 22.014], [2.993, 6.124, 19.381], [9.977, 1.285, 21.529], [4.736, 1.324, 23.489], [2.986, 3.814, 21.712], [4.704, -0.085, 19.717], [1.235, 2.699, 22.01], [8.233, 2.439, 19.904], [6.464, 1.141, 19.454], [9.909, 2.349, 17.934], [6.482, 1.285, 21.528], [4.732, 6.584, 23.46], [2.911, 9.966, 17.924], [8.274, 5.136, 19.771], [9.946, 10.098, 17.675], [2.989, 9.071, 21.7], [6.556, 6.281, 19.389], [9.89, 7.66, 17.938], [8.234, 4.144, 23.533], [1.259, 5.16, 19.651], [4.731, 4.142, 23.534], [1.237, 7.954, 21.98], [6.482, 5.292, 23.098], [9.982, 3.811, 21.718], [7.664, 9.107, 16.125], [4.74, 9.38, 23.518], [9.987, 0.029, 23.106], [1.103, 8.933, 18.247], [6.482, 3.812, 21.722], [1.236, 4.144, 23.527], [8.237, 7.95, 21.985], [4.847, 3.679, 17.984], [1.233, 6.584, 23.452], [6.48, 6.539, 21.506], [4.764, 2.447, 19.88], [10.002, 6.282, 19.436], [6.491, 9.068, 21.703], [2.986, 6.544, 21.502], [1.168, -0.078, 19.621], [8.178, 7.69, 19.852], [8.231, 1.326, 23.49], [1.238, 9.382, 23.518], [1.236, 1.325, 23.48], [9.961, 1.012, 19.4], [4.738, 7.951, 21.982], [8.231, 6.584, 23.461], [8.336, 3.7, 18.284], [2.649, 7.284, 17.669], [6.458, 10.185, 18.078], [6.59, 2.48, 17.903], [9.978, 6.54, 21.503], [8.241, 9.381, 23.524], [2.932, 4.624, 17.828], [4.831, 5.145, 19.415], [1.247, 7.687, 19.838], [2.986, 5.292, 23.091], [3.183, 6.73, 15.035], [8.231, 2.698, 22.015], [1.343, 2.437, 19.737], [8.139, 8.991, 18.235], [9.984, 5.292, 23.093], [1.322, 8.555, 16.03], [9.173, 4.088, 15.758], [6.489, 0.03, 23.107], [2.99, 1.288, 21.527], [1.133, 3.648, 18.085], [9.986, 9.069, 21.701], [2.99, 0.03, 23.104], [4.584, 7.657, 19.766], [3.029, 1.016, 19.434], [4.814, 9.038, 18.221], [6.889, 5.042, 17.744], [9.678, 8.831, 15.334], [10.537, 2.632, 14.372], [0.971, 5.87, 15.989], [6.379, -0.076, 14.273], [6.819, 4.289, 13.952], [7.275, 4.455, 11.935], [6.154, 2.077, 14.059], [4.816, 9.483, 16.156], [3.153, 3.124, 11.018], [6.808, 5.728, 15.592], [6.422, 7.652, 17.914], [9.012, 6.699, 15.272], [3.049, 0.748, 15.895], [8.283, -0.071, 19.658], [3.091, 4.243, 15.141], [4.204, 2.206, 14.927], [1.437, 2.959, 16.116], [5.018, 4.473, 16.154], [3.456, 2.049, 17.739], [4.443, 7.07, 13.122]]}, "notes_on_the_results": {"known_limit": "Where our DFT code holds a lanthanide's 4f shell in the core, it uses pslibrary's PAW files with an added f projector. That projector was set by agreement with VASP, so a repeat in VASP isn't wholly independent. "}, "run_times": ["melt and quench of 2 cells with the learned potential PET-MAD, 64 runs (164 atoms): 1,963 to 4,196 s each on 4 vCPUs (AMD EPYC, Intel Xeon).", "r²SCAN relaxation in VASP, 128 runs (164 atoms): 984 to 3,728 s each on 16 vCPUs (AMD EPYC, Intel Xeon).", "HSE06 single point in VASP, 4 runs (164 atoms): 1,331 to 1,927 s each on 16 vCPUs (AMD EPYC, Intel Xeon)."]}